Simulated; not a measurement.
{"film": "amorphous In–Ga–Zn oxide (In:Ga:Zn = 1:4:1)", "defect": "one added H", "method": "Plane-wave PAW DFT in VASP 6.6.1, with the potentials In_d, Ga_d_GW, Zn, O and H, at 450 eV, in a periodic amorphous cell of about 72 metal atoms, made self-consistent at the one k-point (¼, ¼, ¼). Each run begins with a rough one in PBEsol, which in a charged cell gives a BRMIX warning, as it starts from neutral atoms. Every run is a single point at a structure that r²SCAN relaxed in our DFT code, in a cell that a learned potential had quenched. A defect's structure is a minimum from a search about one site. It needn't be the lowest there, nor its charge the stable one. The cell has one defect for about 100 O, and a uniform background cancels any charge. Its O are matched to the perfect film's by the least movement, which also names any vacant site, and a distance from the defect is from the nearest of that site and its H. r²SCAN and LAK are meta-GGAs, and HSE06 is a screened hybrid. A quadrupole coupling, as NMR sees it, is C_Q = eQV_zz/h, where V_zz is the largest principal value in size of the electric field gradient at the nucleus, with the atoms at rest and no spin. η is that tensor's asymmetry, from 0 to 1, and near 1 the sign of C_Q means little. Q is 2.85783 for ²H, −25.58 for ¹⁷O, 772 for ¹¹⁵In, 107 for ⁷¹Ga and 122 for ⁶⁷Zn, in mb (Pyykkö, Mol. Phys. 116, 1328, 2018), the last good to 8%. The cores are frozen, so their polarisation is left out. The atoms described are any H, any hydroxyl's O, the nearest metal to any H on metal and, where electrons are trapped, the nearby metal or pair of metals whose spheres gain most s electrons in r²SCAN. Beside an H, those must also match the metals that hold the electrons in our DFT code. If that leaves no O or no metal, the most changed one is added, which is that within 4 Å whose 1s level the defect moves most, up or down. In, Ga and Zn count as bonded to O within 2.65, 2.35 and 2.5 Å, and to H within 2.45, 2.2 and 2.25, and H to O within 1.3.", "film's_making": "The film is modelled by 8 cubic, periodic and stoichiometric cells of 174 atoms, with no surface and no hydrogen of their own. A learned potential cooled each from a melt, at 10 K/ps from 1,900 to 700 K, at no pressure. r²SCAN relaxed the cells to zero pressure, though a cube keeps a shear stress of about 1 GPa, and aged them: it put a vacancy (neutral, and +2) or a proton at each O, or a hydride beside each metal atom, relaxed, undid that and relaxed again, and kept any form that was over 0.04 eV lower with no O–O or metal–metal bond. A wider search can still find lower ones. A sputtered or ALD film isn't made so, and its structure may differ.", "known_errors": "Against PySCF's r²SCAN with all electrons in 11 small molecules, the gradients at In, Ga and Zn were on average 10 to 12% too small with the usual potentials, and 2 to 4% with semicore ones, which free the next s and p shells. With either they were about 4% too small at O, and 3% too large at H. In four cells of amorphous InGaZnO₄, semicore potentials raised In's by 10%, Ga's by 9% and Zn's by 4%. No value here is corrected for that. In five defects' cells with the usual potentials, a cutoff of 600 eV or four k-points moved an element's in r²SCAN by under 1% on average. No larger cell was tried, and no second code has repeated a film.", "lab_check": "Against seven measured couplings of Zn, Ga and O in crystalline oxides and hydroxides, r²SCAN's median miss was 20%, which misses our bar of 15%, LAK's 20% and HSE06's 18%. r²SCAN's were 20 to 26% too small at three Ga, 43% at the one Zn, and up to 17% too large at three O. With semicore potentials, which we tried afterwards, its median miss was 18%. We found none at In or H, or in a film.", "series": "Quadrupole couplings: added H atoms in amorphous In–Ga–Zn oxide (In:Ga:Zn = 1:4:1)", "cell": {"name": "cell 8, site 91", "atoms_with_no_defect": "In12 Ga48 Zn12 O102", "side_Å": 12.8, "film's_density_g/cm³": 5.53}, "charge": "+1", "hydrogen_is": "a hydroxyl", "atoms_within_4_Å_of_the_defect_or_described_below,_by_their_numbers_in_this_cell,_xyz_in_Å": "H 174: 0.00 0.00 0.00; O 159: 0.02 -0.33 -0.93; O 135: -0.11 0.58 1.90; O 132: -2.25 0.26 0.12; Ga 56: -1.61 0.69 -1.66; Ga 27: -0.52 -2.15 -0.96; O 91: 1.73 2.11 -0.39; Ga 23: -1.89 1.37 1.50; O 117: 0.66 -2.92 0.18; Zn 63: 2.15 0.92 -1.88; O 102: -1.22 2.44 -1.32; Ga 14: 0.18 -0.94 2.90; In 6: 2.48 -1.93 0.34; O 166: 1.88 -1.37 2.28; Ga 19: 0.51 3.11 -1.31; O 130: -0.79 2.97 1.51; Ga 57: 0.55 2.22 2.58; O 115: -2.24 -2.57 -0.61; O 74: 3.41 -0.41 -0.78; O 156: -0.84 0.50 -3.49; O 90: 1.87 -0.63 -3.04; Ga 32: -3.45 -1.14 -0.38; O 126: -1.20 -2.20 2.74; O 144: -0.10 -2.54 -2.74; O 80: -3.25 -0.18 -2.09; Ga 38: 0.27 -0.99 -3.82", "nuclei": [{"nucleus": "²H of atom 174", "is": "a hydroxyl's H", "neighbours_(and_how_many_O_each_metal_has)": "nearest O at 0.984 and 1.99 Å; its O has Ga at 1.90 Å (4 O), Ga at 2.05 Å (5 O)", "C_Q_MHz": {"r²SCAN": 0.237, "LAK": 0.236, "HSE06": 0.238}, "η": {"r²SCAN": 0.07, "LAK": 0.07, "HSE06": 0.07}}, {"nucleus": "¹⁷O of atom 159", "is": "a hydroxyl's O", "neighbours_(and_how_many_O_each_metal_has)": "Ga at 1.90 Å (4 O), Ga at 2.05 Å (5 O); H at 0.984 Å", "from_the_defect_Å": 0.98, "in_the_perfect_film": "Ga at 1.82 Å (4 O), Ga at 1.88 Å (5 O), Zn at 2.06 Å (5 O)", "moved_from_there_Å": 0.31, "in_the_perfect_film_in_r²SCAN": {"C_Q_MHz": 6.03, "η": 0.3}, "C_Q_MHz": {"r²SCAN": -5.56, "LAK": -5.75, "HSE06": -5.6}, "η": {"r²SCAN": 0.72, "LAK": 0.66, "HSE06": 0.73}}, {"nucleus": "⁷¹Ga of atom 56", "is": "the most changed metal within 4 Å", "neighbours": "O at 1.83, 1.90, 1.94, 1.99 and 2.05 Å; nearest metal Ga at 2.89 Å", "from_the_defect_Å": 2.41, "in_the_perfect_film": "O at 1.84, 1.88, 1.91, 1.95 and 2.12 Å; nearest metal Ga at 2.88 Å", "moved_from_there_Å": 0.08, "in_the_perfect_film_in_r²SCAN": {"C_Q_MHz": 9.1, "η": 0.81}, "C_Q_MHz": {"r²SCAN": 21.7, "LAK": 21.9, "HSE06": 22.3}, "η": {"r²SCAN": 0.59, "LAK": 0.6, "HSE06": 0.61}}], "other_atoms_within_4_Å": {"columns": "the atom (and its neighbours), its distance from the defect in Å, C_Q in MHz in the perfect film in r²SCAN, the same here in r²SCAN, LAK and HSE06, and η here in r²SCAN", "rows": ["O 135 (Ga3) 1.99 4.83 3.61 3.38 3.72 0.54", "O 132 (Ga3) 2.27 4.89 5.00 4.67 5.18 0.63", "Ga 27 (4 O) 2.42 15.2 16.4 16.7 17.1 0.91", "O 91 (InGaZn) 2.76 4.83 4.25 3.97 4.41 0.48", "Ga 23 (5 O) 2.77 22.1 17.9 18.0 18.4 0.25", "O 117 (InGa2) 2.99 5.86 5.79 5.40 6.01 0.16", "Zn 63 (5 O) 3.00 -28.6 -28.4 -28.9 -29.4 0.97", "O 102 (InGa2) 3.03 5.21 5.33 5.07 5.48 0.60", "Ga 14 (4 O) 3.05 11.4 -11.2 -11.1 -11.6 0.51", "In 6 (4 O) 3.16 221 236 233 245 0.61", "O 166 (In2Ga) 3.26 6.55 6.55 6.07 6.81 0.57", "Ga 19 (4 O) 3.41 21.4 21.6 21.7 22.2 0.62", "O 130 (Ga3) 3.43 6.08 6.17 5.84 6.35 0.17", "Ga 57 (4 O) 3.45 16.6 18.6 18.6 19.4 0.64", "O 115 (Ga2Zn) 3.46 3.81 4.21 3.93 4.37 0.94", "O 74 (InGa2Zn) 3.52 3.83 4.00 3.83 4.14 0.90", "O 156 (Ga4) 3.62 1.87 3.09 2.99 3.16 0.45", "O 90 (Ga2Zn) 3.62 5.34 5.85 5.60 5.96 0.72", "Ga 32 (5 O) 3.66 19.7 19.1 19.2 19.8 0.15", "O 126 (Ga2Zn) 3.71 5.27 5.19 4.89 5.36 0.55", "O 144 (Ga3) 3.74 4.72 5.25 4.97 5.38 0.34", "O 80 (InGa2) 3.86 3.62 3.58 3.40 3.71 0.51", "Ga 38 (4 O) 3.95 12.0 -18.0 -18.1 -18.7 0.86"]}, "run_times": ["r²SCAN ground state, with core levels and field gradients, in VASP, 2 runs (174 to 175 atoms): 670 to 799 s each on 16 vCPUs (AMD EPYC, Intel Xeon).", "LAK ground state, with core levels and field gradients, in VASP (175 atoms): 796 s on 16 vCPUs (AMD EPYC).", "HSE06 ground state, with core levels and field gradients, in VASP (175 atoms): 3,159 s on 16 vCPUs (AMD EPYC)."]}